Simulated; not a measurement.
{"formula": "GaIF", "space_group": "P-1", "property": "relaxed structure and formation energy", "method": {"name": "r²SCAN+rVV10", "program": "dft", "known_error": "On crystals of molecules or chains in our tests, it missed measured formation enthalpies by 0.07 eV per atom and volumes by 3% on average; but in 131 F-rich crystals, r²SCAN+rVV10, mostly without a U, made every volume smaller than the measured one, by 6% on average. Its competing phases and elements may have used any of our builds. Put on one zero, their energies agreed within 0.13 meV per atom in nine of ten, but about one magnetic run in fifty ended in another state."}, "notes": ["The values with spin–orbit coupling rest on a further run, with no atom moved. All the others leave it out.", "The hull is built from a list of measured and predicted phases of these elements, in the same method. Most of those were relaxed by a learned potential and then loosely by DFT, which in a few left the potential's cell as it was.", "The formation energy is relative to α-Ga, solid I₂ and F₂ molecules.", "Our list of phases has no other structure of this formula, so none was compared.", "The gap of a halide in r²SCAN+rVV10 is typically 25 to 35% too narrow, by our tests.", "With spin–orbit coupling a gap in r²SCAN+rVV10 is usually too narrow, so it needn't be nearer the real one than the gap without."], "structure": {"cell": {"a": 4.592, "b": 4.43, "c": 9.319, "alpha": 89.7, "beta": 87.7, "gamma": 61.39}, "sites": [["Ga", "2i", 0.2262, 0.4424, 0.0754], ["I", "2i", 0.3714, 0.3135, 0.329], ["F", "2i", 0.3503, 0.8093, 0.0313]], "relaxed_in": "r²SCAN+rVV10", "before_relaxation": {"source": "a calculated one from the Alexandria database", "space_group": "P-1", "cell": {"a": 4.721, "b": 4.74, "c": 9.757, "alpha": 87.8, "beta": 87.67, "gamma": 62.45}, "sites": [["Ga", "2i", 0.2217, 0.4579, 0.0731], ["I", "2i", 0.3172, 0.3508, 0.3236], ["F", "2i", 0.3588, 0.793, 0.0221]]}}, "values": {"formation_energy_eV_per_atom": -1.487, "energy_above_hull_meV_per_atom": 71, "cohesive_energy_eV_per_atom": 3.28, "band_gap_eV": 2.47, "gap_is_direct": false, "least_direct_gap_eV": 2.71, "density_g_per_cm3": 4.31, "volume_Å3_per_atom": 27.71, "magnetic_order": "none", "formation_energy_with_spin_orbit_eV_per_atom": -1.48, "band_gap_with_spin_orbit_eV": 2.25, "least_direct_gap_with_spin_orbit_eV": 2.64, "dimensions_of_bonding": 1, "is_polar": false, "nearest_neighbours_Å": {"Ga–F": 1.95, "Ga–I": 2.47}, "neighbours": {"Ga": "3 F (1 at 1.95, 1 at 2.00 and 1 at 2.61 Å, the nearest two 77° apart), 1 Ga at 2.40 Å and 1 I at 2.47 Å [GaF₃I, all to one side, with angles of 71 to 147°]", "I": "1 Ga at 2.47 Å", "F": "3 Ga (1 at 1.95, 1 at 2.00 and 1 at 2.61 Å, the nearest two 103° apart)"}, "lowest_mixture_of_other_formulas": [{"formula": "GaI2", "space_group": "C2/m", "share_of_atoms": 0.5, "formation_energy_eV_per_atom": -0.499, "structure_is_by_analogy": true}, {"formula": "GaF3", "space_group": "R-3c", "share_of_atoms": 0.444, "formation_energy_eV_per_atom": -2.944, "structure_is_from": "the Materials Project"}, {"formula": "Ga", "share_of_atoms": 0.056}], "energy_above_that_mixture_meV_per_atom": 71}, "notes_on_the_results": {"notes": ["DFT reaches this structure both by itself and after a learned potential has taken the relaxation's first steps. No distortion of lower symmetry was looked for, except any that an order of spins or orbitals brings, so the crystal may be unstable against one.", "Through its 1 I and 3 F, Ga shares edges with 2 Ga, and corners with 2 Ga (Ga–F–Ga 147°).", "The strongest bonds, judged by their lengths, form chains, and the shortest contact between those is Ga–F at 2.61 Å.", "The GaI₂ in the mixture lies 15 meV per atom below a measured form, which is in space group R3c (COD 1537330).", "No moments survive from a start with parallel spins.", "The band gap is indirect, from the zone-boundary point k = (0, 0, 0.5) to the zone-boundary point k = (0.5, 0, 0). The least direct gap lies at the zone-boundary point k = (0.5, 0, 0). Here k is in the reciprocal axes of the conventional cell."]}, "run_times": {"relaxation_and_ground_state": ["The learned potential PET-MAD, first guess at the structure, which DFT may not use (6 atoms): 11 s on 4 vCPUs (Intel Xeon).", "r²SCAN+rVV10 single point, 3 runs (6 atoms): from 4 s (40 k-points) to 20 s (60 k-points, spin-polarised) on 4 vCPUs (Intel Xeon), summing to 35 s.", "r²SCAN+rVV10 relaxation, 2 runs (6 atoms): 10 s (224 k-points, 2 steps) and 11 s (60 k-points, 9 steps) on 16 vCPUs (Intel Xeon).", "r²SCAN+rVV10 relaxation, 2 runs (6 atoms): 10 s (32 k-points, 7 steps) and 12 s (40 k-points, 5 steps) on 4 vCPUs (Intel Xeon).", "r²SCAN+rVV10 single point with band energies (6 atoms, 60 k-points, bands at 212 k-points): 14 s on 16 vCPUs (Intel Xeon).", "r²SCAN+rVV10 single point with band energies (6 atoms, 60 k-points, bands at 30 k-points): 7 s on 4 vCPUs (Intel Xeon).", "r²SCAN+rVV10+SOC single point with band energies, 2 runs (6 atoms, 40 k-points): 7 s (bands at 13 k-points) and 10 s (with a search for the band edges over many further k-points) on 16 vCPUs (Intel Xeon).", "Together these used 19 vCPU-minutes."]}}